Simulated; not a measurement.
{"formula": "NiSi", "space_group": "Pnma", "property": "an error bar on a formation energy", "method": {"name": "BEEF-vdW's ensemble, starting from the crystal as relaxed in r²SCAN", "program": "VASP 6.6.1", "settings": {"compare": "elements"}, "run_in": "BEEF-vdW", "as_run": ["Energies in BEEF-vdW, by VASP. Each spread is one standard deviation over its ensemble of functionals, with the structures and densities held.", "The crystal was relaxed again in BEEF-vdW, without spin, as its ground state had no moments, and its volume grew by 3.4%."], "by_quantity": ["formation energy: BEEF-vdW, with its ensemble's spread"], "in_general": "The crystal, its elements and competing phases are relaxed in BEEF-vdW, a trained functional with an ensemble of variants (Wellendorff et al., 2012). Of our 124 nonmagnetic compounds, 65% had a measured enthalpy within one spread. BEEF-vdW's formation enthalpies were 0.18 eV per atom too shallow for insulators, 0.12 for carbides, nitrides and borides, and about right for intermetallics. The spread misses errors that all variants share, as in NiO. VASP gives the energies, their parts, forces and stresses, and ASE makes the ensemble's members from the parts. Our own scripts step the structures to their minima, take differences between phases, and work out the members' spread and shares."}, "notes": ["Energies in BEEF-vdW, by VASP. Each spread is one standard deviation over its ensemble of functionals, with the structures and densities held.", "It wasn't set against any competing phase."], "structure": {"cell": {"a": 5.105, "b": 3.353, "c": 5.559}, "sites": [["Ni", "4c", 0.0079, 0.25, 0.1888], ["Si", "4c", 0.1787, 0.25, 0.584]], "relaxed_in": "r²SCAN", "starting_structure": "a measured one from the Crystallography Open Database"}, "values": {"formation_energy_in_BEEF-vdW_in_eV_per_atom": -0.446, "spread_of_the_formation_energy_over_BEEF-vdW's_ensemble_in_eV_per_atom": 0.132}, "notes_on_the_results": {"notes": ["The crystal was relaxed again in BEEF-vdW, without spin, as its ground state had no moments, and its volume grew by 3.4%.", "Formation energy: −0.446 eV per atom, with a spread of 0.132, from ferromagnetic fcc Ni (space group Fm-3m) and Si (space group Fd-3m)."], "on_the_method": {"uncertainty_of_the_calculation": {"formation energy": "0.13 eV per atom"}}}, "run_times": {"this_calculation": ["VASP, BEEF-vdW single point, 2 runs (8 atoms): 26 s (54 k-points, light settings) and 1.7 min (450 k-points) on 16 vCPUs (AMD EPYC).", "The learned potential PET-OMat, finite-difference Hessian to precondition DFT's relaxation, 2 runs (8 atoms): 10 s each on 4 vCPUs (AMD EPYC).", "VASP, BEEF-vdW relaxation, 2 runs (8 atoms): 3.5 min (450 k-points, 4 steps) and 7.4 min (224 k-points, 8 steps) on 16 vCPUs.", "VASP, BEEF-vdW single point with its error ensemble, 3 runs: from 25 s (2 atoms, 8×8×8 k-mesh) to 68 s (8 atoms, 450 k-points) on 16 vCPUs (AMD EPYC), summing to 2.2 min.", "Together these used 4.1 vCPU-hours."]}}